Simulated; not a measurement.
{"formula": "Zr6AgZn5", "space_group": "Immm", "property": "orbital make-up of the electronic states", "method": {"name": "r²SCAN, with Löwdin's projections of the states", "program": "our DFT code", "known_error": "In our tests on 61 crystals, our DFT code and VASP agreed within 0.05 eV on a centre and 1 point on a share nine times in ten, but another choice of orbitals often changes a share by 10 to 60% of itself, and typically moves a centre by 0.1 eV, or by 0.3 for an early metal's d and 0.7 for a metal's p."}, "notes": ["Our DFT code projects the states on free atoms' orbitals, made orthogonal by Löwdin's method, and our own script averages over energy, so counts and shares are approximate.", "A shell's centre is the mean energy of the middle 80% of its filled states, over all its element's atoms, and its marks are the means around their 10% and 90% points. Its count includes its share of the bonds, so a formally empty shell has one too.", "In our tests against measurement (in arXiv:1505.05245 and arXiv:2007.11150), r²SCAN put the d states of Zn and Cd 1.6 to 3.2 eV too high.", "Energies are from the Fermi level, and states are counted down to −12 eV, or −17 for Zr 4d and Zn 3d. A shell may have gaps between its marks, so its centre is a mean and needn't be a level. Weight in a distant band can pull a mark far out, and the centre too.", "Densities of states are of both spins, and are converged to about 5%, except beside narrow peaks and in dips. Those at the Fermi level are averaged over about 0.1 eV, so beside a steep edge they take in its tail.", "The rest of the states lies in shells that aren't named, such as most elements' outer s, or in no orbital, as between the atoms. Most metals' empty p shells aren't projected on, so their neighbours' counts and shares take in part of that weight."], "structure": {"cell": {"a": 4.729, "b": 6.682, "c": 14.199}, "sites": [["Zr", "4g", 0, 0.2566, 0], ["Zr", "8l", 0, 0.247, 0.331], ["Ag", "2b", 0, 0.5, 0.5], ["Zn", "2c", 0.5, 0.5, 0], ["Zn", "4i", 0, 0, 0.1625], ["Zn", "4j", 0.5, 0, 0.3327]], "relaxed_in": "r²SCAN", "starting_structure": "a calculated one from the Alexandria database"}, "values": {"filled_shells": {"Zr 4d": {"electrons_per_atom": 3.5, "centre_eV": -1.56, "lower_mark_eV": -4.9, "upper_mark_eV": -0.2}, "Ag 4d": {"electrons_per_atom": 9.7, "centre_eV": -5.23, "lower_mark_eV": -5.6, "upper_mark_eV": -4.2}, "Zn 3d": {"electrons_per_atom": 9.9, "centre_eV": -7.17, "lower_mark_eV": -7.3, "upper_mark_eV": -7.0}}, "states_at_the_fermi_level_per_eV_per_atom": 0.58, "mean_states_per_eV_per_atom_in_ranges_from_the_fermi_level": {"−1.5 to 0 eV": 0.84, "−0.3 to 0 eV": 1.07, "0 to 0.3 eV": 0.31, "0 to 1.5 eV": 0.64}, "shares_at_the_fermi_level_percent": {"Zr 4d": 76, "Ag 4d": 2, "Zn 3d": 1, "the rest": 22}, "states_at_the_fermi_level_per_eV_per_atom_of_its_element": {"Zr 4d": 0.88, "Ag 4d": 0.14, "Zn 3d": 0.008}}, "ground_state": {"method": "r²SCAN", "program": "our DFT code", "energy_above_hull_meV_per_atom": 40, "magnetic_order": "none"}, "notes_on_the_results": {"notes": ["Within 1.5 eV of the Fermi level the density of states, per eV and atom and averaged over about 0.1 eV, is highest (1.21) at −0.25 eV. It stays above half of that from −0.88 to −0.03 eV. Within 1.5 eV of the Fermi level it is lowest (0.20) at +0.25 eV."]}, "run_times": {"this_property": ["Our DFT code, r²SCAN single point with density of states (12 atoms, 8×8×8 k-mesh, 15×15×15 k-mesh for the density of states): 75 s on 16 vCPUs (AMD EPYC)."]}}